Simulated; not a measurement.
{"formula": "ZnAlON", "space_group": "Pmc2_1", "property": "point defect", "of": {"defect": "Mg on Al's site"}, "method": {"name": "HSE06 supercell at one k-point, with the atoms held where r²SCAN left them after a search in PBEsol, and corrected for its size", "program": "VASP 6.6.1, with our DFT code for the band gap and the permittivities, and pydefect 0.10.1 for the correction", "known_error": "Only two deep acceptors' levels were checked, which were 0.06 and 0.13 eV deeper than measured; it binds localised holes less deeply than our study in r²SCAN, by up to 2 eV in the widest gaps."}, "notes": ["Charges from +1 to −1 were calculated, in a supercell of 64 atoms whose images lie 9.8 Å apart. There, at one mean-value k-point, away from Γ, VASP relaxed nine defect structures with PBEsol, and then, with r²SCAN, the best at each charge that the defect held. A relaxation stops, often at its first step in the second functional, once it is predicted to gain under 4 meV more in the first or 8 meV in the second, and that gain is counted. One that runs out of steps may have up to 50 meV left. The size correction (after Kumagai and Oba) uses a static permittivity of 8.4 to 10.0 by axis.", "Only the nearest neighbours are listed, so longer bonds may be left out.", "The remaining notes are on the crystal's structure and ground state.", "The gap of an oxide of Zn, Cd, In or tetravalent Sn in r²SCAN is often half the real one."], "caution": "Some of these results are doubtful; see the notes after them.", "values": {"host_band_gap_eV": 3.44, "stable_charges": [0, -1], "further_charges_may_be_stable": true, "transition_levels": [{"charges": "0/-1", "above_valence_band_eV": 0.67, "below_conduction_band_eV": 2.77}]}, "structure": {"cell": {"a": 3.146, "b": 5.514, "c": 5.084}, "sites": [["Zn", "2a", 0, 0.1504, 0], ["Al", "2b", 0.5, 0.3352, 0.4872], ["O", "2b", 0.5, 0.3609, 0.8456], ["N", "2a", 0, 0.1899, 0.3849]], "relaxed_in": "r²SCAN", "starting_structure": "a calculated one from the Open Quantum Materials Database"}, "ground_state": {"method": "r²SCAN", "program": "our DFT code", "energy_above_hull_meV_per_atom": 0, "magnetic_order": "none"}, "notes_on_the_results": {"notes": ["VASP then ran HSE06 on two of the defect's structures and on the perfect cell, with the atoms held. Those are the states that were stable in r²SCAN or might become so, and the hybrid hasn't tested any other charge. The valence-band top is the perfect cell's highest level, moved by r²SCAN's step from its k-point to the true top, and the gap of 3.4 eV is HSE06's by our DFT code.", "As the Fermi level rises through the gap, the defect's charge goes from 0 to −1. (0/−1) lies 0.67 eV above the valence-band top and 2.77 eV below the conduction-band bottom. No positive state was found to be stable in the gap (but no starting structure put a second hole into the first one's distortion).", "Counting from the valence-band top, the study from r²SCAN's energies, in the same gap, has (0/−1) at 1.00 eV. That study's energy at a charge of 0 isn't plain r²SCAN's, whose self-interaction tends to spread a carrier. The trapped hole's energy is taken from its orbital, as calculated in the same structure without that carrier.", "At a charge of −1, it has 2 O at 1.97 Å and 2 N at 1.98 Å, where Al had 2 O at 1.83 Å and 2 N at 1.84 Å. At a charge of 0, with one unpaired electron and 57% of the atoms' spin on one N, it has 2 O at 1.95 Å and 2 N at 1.97 to 2.08 Å, where Al had 2 O at 1.83 Å and 2 N at 1.84 Å.", "With self-interaction taken out, the study in r²SCAN traps a hole 1.00 eV from the valence-band top, at a charge of 0. Methods can differ by half an eV or more on such a carrier, even on one structure.", "HSE06 often makes so wide a gap too narrow, by a few tenths of an eV or, in the widest, by over 2 eV, so levels may lie further from one edge or both than is given, and one just inside the true gap may be missed."]}, "run_times": {"this_property": ["Our DFT code, r²SCAN single point (8 atoms, 108 k-points): 6 s on 4 vCPUs (AMD EPYC).", "Our DFT code, HSE06 single point with band energies (8 atoms, 108 k-points, bands at 4 k-points): 34 s on 16 vCPUs (AMD EPYC).", "Our DFT code, r²SCAN single point with band energies (8 atoms, 250 k-points, bands at 4 k-points): 9 s on 4 vCPUs (AMD EPYC).", "Our DFT code, r²SCAN DFPT Γ-point phonons, permittivity and Born charges with their ground state (8 atoms, 168 k-points, further k-points of its own for the field's response): 18 s on 16 vCPUs (AMD EPYC).", "pydefect, finite-size charge corrections, 13 runs: 2 to 3 s each on 4 vCPUs (AMD EPYC), summing to 32 s.", "Its runs, timed or not, include those on the perfect crystal, and the semilocal search for the defect's structures."]}}